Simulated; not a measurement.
{"formula": "Ge3H", "space_group": "R-3m", "property": "refractive index and optical absorption", "method": {"name": "r²SCAN+rVV10 by independent particles, moved to HSE06's gap, without excitons, local fields, phonons or spin–orbit coupling", "program": "dft", "known_error": "In our tests on 54 crystals with direct gaps over 1.2 eV, it missed the refractive index measured below the gap by 3% on average, while Abbe numbers were about a quarter too high, and absorption near the edge was often only half the measured."}, "notes": ["Local fields would lower the index and the absorption most for light polarised perpendicular to its layers. In our tests on four layered semiconductors, that index less the one within the layers was 0.2 to 0.6 too high, so a large birefringence may be half the real one, and a small one many times too small or of the wrong sign.", "Coordinates of k are in the reciprocal axes of the conventional cell."], "caution": "Some of these results are doubtful; see the notes after them.", "structure": {"cell": {"a": 3.994, "c": 33.735}, "sites": [["Ge", "6c", 0, 0, 0.0816], ["Ge", "6c", 0, 0, 0.1544], ["Ge", "6c", 0, 0, 0.2748], ["H", "6c", 0, 0, 0.3203]], "relaxed_in": "r²SCAN+rVV10", "starting_structure": "a calculated one from the Alexandria database"}, "values": {"refractive_index_at_long_wavelengths": 3.22, "electronic_permittivity": 10.4, "refractive_index_at_589_nm": 4.1, "refractive_index_at_589_nm_by_polarisation": {"across c": 4.52, "along c": 3.14}, "birefringence_at_long_wavelengths": 0.518, "birefringence_at_589_nm": 1.376, "abbe_number": null, "onset_of_direct_absorption_at_1_per_μm_eV": 1.71, "onset_above_band_gap_eV": 0.89, "onset_of_direct_absorption_at_10_per_μm_eV": 2.11, "direct_absorption_at_589_nm_per_μm": 9.6, "efficiency_of_an_ideal_solar_cell_0.5_μm_thick_by_direct_absorption_percent": 12.8}, "ground_state": {"method": "r²SCAN+rVV10", "program": "dft", "energy_above_hull_meV_per_atom": 73, "magnetic_order": "none"}, "notes_on_the_results": {"notes": ["Every transition is moved up by 0.35 eV, which makes the least direct gap 0.82 eV, as in HSE06. That is also its band gap.", "The transition across r²SCAN+rVV10's least direct gap, at the zone-boundary point k = (0, 0, 1.5), is weak: its Kane energy 2|p|²/m is 0.44 eV, as a mean over polarisations (0.67 across c and 0.00 along c). That is summed over the 2 transitions within about 0.03 eV of the lowest. The first transition at that point whose mean Kane energy is 1 eV or more lies 0.85 eV higher.", "Direct absorption that is under 1 per μm, but can still matter in a thick piece, begins at the least direct gap of 0.82 eV.", "Some polarisation reaches 1 per μm at 1.69 eV, and at 2.74 eV all of them do, a spread of 1.06 eV. By axis, it is first reached at 1.69 eV across c and 2.74 eV along c.", "Up to 8 eV, the mean ε₂, smoothed by 0.1 eV, has a peak of 22 at 4.1 eV.", "Light of 589 nm lies above the direct gap, so the index there is the real part of a complex one, which we haven't tested and which can change fast with the wavelength. The mean index doesn't rise from 656 nm to 486, where it is 3.75 and 3.71, so it has no Abbe number.", "Sunlight (AM1.5G) offers 53.1 mA/cm² above the band gap of 0.82 eV, of which a film 500 nm thick on a mirror, with no reflection at its front, absorbs 26.7. With only the radiative loss of a perfect absorber with that gap, a film's efficiency would be 12.8%.", "Spin–orbit coupling, which is left out, narrows the band gap by 0.10 eV, and may move the onsets by as much.", "The onsets share the error of HSE06's gap. In our tests on 27 semiconductors to which it gave under 1 eV, HSE06 missed the measured gap by 0.2 eV on average.", "The remaining notes are on the crystal's structure and ground state.", "In r²SCAN+rVV10, a gap as narrow as this crystal's is often half the real one, or less."]}, "run_times": {"this_property": ["HSE06 single point with band energies (8 atoms, 98 k-points, bands at 1 k-point): 14 s on 16 vCPUs (Intel Xeon).", "r²SCAN+rVV10 single point with independent-particle optics (8 atoms, 338 k-points, 169-point k-mesh for the optics, 74 bands, k·p interpolation between the k-points): 34 s on 4 vCPUs (Intel Xeon).", "r²SCAN+rVV10 single point with independent-particle optics (8 atoms, 338 k-points, 1 k-point for the optics, 11 empty bands): 23 s on 4 vCPUs (Intel Xeon).", "Together these used 7.5 vCPU-minutes."]}}